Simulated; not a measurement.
{"formula": "SnS2", "space_group": "P-3m1", "property": "point defect", "of": {"defect": "interstitial H"}, "method": {"name": "r²SCAN+rVV10 supercell at one k-point, searched from several starting structures in PBEsol, corrected for its size, and set against HSE06's band edges, with the energies of the states that are stable or nearly so from a larger supercell of 108 atoms", "program": "VASP 6.6.1, with our DFT code for the band edges and the permittivity, and pydefect 0.10.1 for the correction", "known_error": "This sort of defect wasn't checked systematically, but donors' levels deeper than 0.1 eV were 0.4 eV from measured ones on average, and anion vacancies' 0.6 eV; formation energies were 0.5 eV off for Schottky and Frenkel pairs, nearly all in halides, and a like calculation of neutral oxygen vacancies was 0.8 eV off; those tests had no larger supercell."}, "notes": ["Charges from +1 to −1 were calculated, in a supercell of 54 atoms whose images lie 11.0 Å apart. There, at one mean-value k-point, away from Γ, VASP relaxed 13 defect structures with PBEsol, and then, with r²SCAN+rVV10, the best at each charge that the defect held. A relaxation stops, often at its first step in the second functional, once it is predicted to gain under 4 meV more in the first or 8 meV in the second, and that gain is counted. One that runs out of steps may have up to 50 meV left. The size correction (after Kumagai and Oba) uses a static permittivity of 5.6 to 17.0 by axis.", "Only the nearest neighbours are listed, so longer bonds may be left out.", "The remaining notes are on the crystal's structure and ground state.", "The gap in r²SCAN+rVV10 is typically 20 to 30% too narrow, by our tests."], "caution": "Some of these results are doubtful; see the notes after them.", "structure": {"cell": {"a": 3.661, "c": 5.965}, "sites": [["Sn", "1a", 0, 0, 0], ["S", "2d", "1/3", "2/3", 0.2455]], "relaxed_in": "r²SCAN+rVV10", "starting_structure": "a calculated one from the Materials Project"}, "values": {"host_band_gap_eV": 2.32, "stable_charges": [1, 0], "further_charges_may_be_stable": true, "transition_levels": [{"charges": "+1/0", "above_valence_band_eV": null, "below_conduction_band_eV": null}], "formation_energy_with_fermi_level_at_valence_band_top_eV": {"+1": -0.46, "0": null, "-1": 4.18}, "formation_energy_with_fermi_level_in_mid_gap_eV": 0.7, "growth_for_these_energies": {"favours_the_defect": "most", "chemical_potentials_from_elements_at_0_K_eV": {"H": -0.71}, "in_equilibrium_with": ["H₂ gas at 1000 K and 1 bar"]}, "unpaired_electrons": {"+1": 0, "0": 1}}, "ground_state": {"method": "r²SCAN+rVV10", "program": "our DFT code", "energy_above_hull_meV_per_atom": 0, "magnetic_order": "none"}, "notes_on_the_results": {"notes": ["Aligned by the mean electrostatic potential, HSE06's valence-band top lies 0.39 eV below r²SCAN+rVV10's, and its conduction-band bottom 0.19 eV above r²SCAN+rVV10's, whose gap is 1.74 eV with the supercell's settings. These values leave out spin–orbit coupling, which hardly changes the ground state's gap. Unless it is said below, a deep level stays put while those edges move, so its depth changes by that edge's shift.", "With r²SCAN+rVV10, VASP also relaxed the states that are stable or nearly so in a larger supercell, of 108 atoms whose images lie 14.0 Å apart, and corrected them likewise. That changed their energies by +0.06 eV at +1, +0.03 eV at 0 and +0.09 eV at 0 with the electron trapped. The results include those changes, while the structures, the relaxation that follows a capture and any other state's energy are the first cell's. Counting from the valence-band top, the first cell alone gave (+1/0) at 1.92 eV. Not all of that is settled.", "It isn't known whether the defect can turn negative.", "At a charge of +1, it has 1 S at 1.41 Å. At a charge of 0 the defect has the localised electron. 31% of its orbital is on one Sn, with 39% in all on four S nearby. The Sn's 6 bonds to S, of 2.47 to 2.96 Å, change by between −0.04 and +0.11 Å. Farther out, one H at 4.33 Å moves most, by 0.26 Å.", "At a charge of −1 it or the atoms near it can rearrange, but the best such structure that was found misses being stable by 0.37 eV where it comes nearest: it has 1 S at 1.39 Å.", "The following capture's numbers are only for information, and aren't settled, since the energy of one of its two charges isn't. At a charge of 0 the defect can capture a hole from the valence-band top, which frees 1.96 eV. The atoms then move, by 2.3 amu^½ Å in mass-weighted distance, and give 0.49 eV to phonons, so the emission peaks at 1.47 eV. Of that relaxation, 0.17 eV is the correction for the cell's size, mostly for the ions' polarisation beyond it. The motion and its forces are only those within the cell. By the forces that set off that motion, the phonons' mean energy is 39 meV, and so the Huang–Rhys factor is 13. That makes the band 0.32 eV wide at half its height in the cold, and 0.41 eV at 300 K. The two states' parabolas cross 1.1 eV up, which is the classical barrier to capture without light. Any error in HSE06's gap passes into these energies.", "At a charge of 0 the electron is loosely trapped. In our tests such ones came out up to 1.1 eV deeper than in HSE06, so that charge's energy and levels aren't settled.", "These numbers aren't settled, and are only for information. With the Fermi level at the valence-band top, the formation energy came out at 1.49 eV at a charge of 0. A localised carrier's energy is from an orbital of the distorted cell without it, and moves with its band edge from r²SCAN to HSE06. Counted from the valence-band top, the runs put the level (+1/0) at 1.96 eV.", "H₂ is taken as no richer than at 1000 K and 1 bar, and all else is at 0 K. Steam and hydrogen's other gaseous compounds are counted only as solids at 0 K, so in a crystal that hydrogen reduces easily the true formation energy is higher. With the Fermi level less than 0.46 eV above the valence-band top its energy is below zero, so it would form until it had pushed the Fermi level back."]}, "run_times": {"this_property": ["Our DFT code, r²SCAN single point, 2 runs (3 atoms): 4 s (196 k-points) and 5 s (700 k-points) on 4 vCPUs (AMD EPYC).", "Our DFT code, r²SCAN single point with band energies, 4 runs (3 atoms): from 3 s (196 k-points, bands at 32 k-points) to 4 s (288 k-points, bands at 4 k-points) on 4 vCPUs (AMD EPYC), summing to 15 s.", "Our DFT code, HSE06 single point with band energies (3 atoms, 196 k-points, bands at 6 k-points): 25 s on 16 vCPUs (AMD EPYC).", "Our DFT code, r²SCAN DFPT Γ-point phonons, permittivity and Born charges with their ground state (3 atoms, 243 k-points, 243-point k-mesh for the density and further k-points of its own for the field's response): 14 s on 4 vCPUs (AMD EPYC).", "pydefect, finite-size charge corrections, 20 runs: 2 to 3 s each on 4 vCPUs, summing to 47 s.", "Its runs, timed or not, include those on the perfect crystal, and any on an element, but not those behind its hull of competing phases."]}}